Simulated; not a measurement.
{"formula": "ErVO3", "space_group": "Pnma", "property": "magnetic ground state among collinear orders", "method": {"name": "r²SCAN+U (U = 1 eV on V)", "program": "our DFT code", "known_error": "On oxides and halides with a U in our tests, it told rightly whether a magnet has a net moment or is an antiferromagnet in 158 of 184, missed measured ordered moments by 0.3 μB on average, and gave an order to 10 of 11 that really have none. Its competing phases and elements may have used any of our builds. Put on one zero, their energies agreed within 0.13 meV per atom in nine of ten, but about one magnetic run in fifty ended in another state."}, "notes": ["The moments are spins alone, and a site's is that within a sphere whose radius is about 0.4 of its atom's shortest bond.", "Er is calculated as trivalent, with its 4f electrons held in the core, so their moment and levels are left out. Its PAW file is pslibrary's, regenerated with an added f projector that was set by agreement with VASP.", "In our tests on oxides, the gap in r²SCAN with a U missed measured ones by 0.5 eV on average, and was about as often too wide as too narrow."], "caution": "Some of these results are doubtful; see the notes after them.", "values": {"magnetic_order_without_4f_moments": "ferromagnetic", "kind_of_order_is_decided_in_this_method": false, "net_moment_without_4f_moments_μB_per_formula_unit": 2.0, "magnetisation_without_4f_moments_T": 0.42, "site_moments_without_4f_moments_μB": {"V": 1.52}, "list_of_orders": [{"order": "parallel spins", "energy_meV_per_magnetic_atom": 0}, {"order": "spins opposed in all of the V–V pairs at 3.74 Å and none at 3.85 Å", "energy_meV_per_magnetic_atom": 4.7}, {"order": "spins opposed in none of the V–V pairs at 3.74 Å and half at 3.85 Å", "energy_meV_per_magnetic_atom": 5.1}, {"order": "spins opposed in all of the V–V pairs at 3.74 Å and half at 3.85 Å", "energy_meV_per_magnetic_atom": 7.9}, {"order": "spins opposed in none of the V–V pairs at 3.74 Å and all at 3.85 Å", "energy_meV_per_magnetic_atom": 12.8}]}, "structure": {"cell": {"a": 5.658, "b": 7.486, "c": 5.219}, "sites": [["Er", "4c", 0.0738, 0.25, 0.4789], ["V", "4a", 0, 0, 0], ["O", "4c", 0.4525, 0.25, 0.6207], ["O", "8d", 0.1874, 0.5595, 0.6925]], "relaxed_in": "r²SCAN+U (U = 1 eV on V)", "starting_structure": "a calculated one from the Materials Project"}, "measured": ["The measured magnetic order of its V atoms is antiferromagnetic, in a G-type pattern, by neutron diffraction, on a single crystal (Reehuis et al., Physical Review B, 2011).", "A real order can be non-collinear, or repeat over a longer distance than any of the few arrangements that are calculated."], "ground_state": {"method": "r²SCAN+U", "program": "our DFT code", "energy_above_hull_meV_per_atom": 0}, "notes_on_the_results": {"notes": ["By their coarse meshes of k-points, the list's energies can be several meV off.", "The magnetic order is undecided, since the lowest states are too close to rank with confidence. One of them has opposed spins and no net moment, and the values are for another. The pairs that O bridges at over 140° are V–O–V at 3.85 Å (143°).", "This is the lowest state found from 37 collinear starts. The list's distances and energies, per V, are from rougher runs with fewer k-points, on one structure close to the final one. With the two compared states relaxed and with the full k-points, the best other state (spins opposed in none of the pairs at 3.74 Å and all at 3.85 Å) lies 0.1 meV per V higher. The gap depends on the order: in r²SCAN+U, though on other k-points, another state, with opposed spins and no net moment, has a gap that is about 0.3 eV wider. The comparison of the orders took in three patterns of the longer V–O bonds within the crystal's VO₂ sheets, which hold its axes of 5.658 and 5.219 Å and lie 3.74 Å apart. Started afresh with the longer bonds lying nearer to the axis of 5.658 Å in every sheet, and then relaxed, the orders end at these energies in meV per V above this state: parallel spins, 0; opposed sheets (A type), +4.2; spins opposed only within the sheets (C type), +12.2; all neighbours opposed (G type), +12.0. Started afresh with the longer bonds lying nearer to each of those axes in turn, from sheet to sheet, and then relaxed, the orders end at these energies in meV per V above this state: parallel spins, +6.6; opposed sheets (A type), +15.5; spins opposed only within the sheets (C type), +0.1; all neighbours opposed (G type), +12.6. Started afresh with the longer bonds lying nearer to the axis of 5.219 Å in every sheet, and then relaxed, the orders end at these energies in meV per V above this state: parallel spins, +36; opposed sheets (A type), +28; spins opposed only within the sheets (C type), +15.0; all neighbours opposed (G type), +9.7. The list leaves out further states.", "The electrons with a U may settle in several states, and this is the lowest that a search found in this cell."]}}